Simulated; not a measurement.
{"formula": "NaGaO2", "space_group": "Pna2_1", "property": "effective masses", "method": {"name": "r²SCAN without spin–orbit coupling or phonons, as the bare bands' conductivity masses, averaged over each edge's carriers at 300 K", "program": "The DFT code and BoltzTraP2 26.3.1", "known_error": "We have no test on bands as narrow as its holes', whose masses depend strongly on the functional, and whose real carriers often hop as small polarons, while in our tests the electrons' masses of 12 semiconductors were 8% off HSE06's."}, "notes": ["A carrier's mass is the harmonic mean over directions.", "The distance to the next band is the least at one k-point, among the states within 0.1 eV of the edge.", "The remaining notes are on the crystal's structure and ground state.", "The gap in r²SCAN is typically 20 to 30% too narrow, by our tests."], "structure": {"cell": {"a": 5.516, "b": 7.189, "c": 5.284}, "sites": [["Na", "4a", 0.0673, 0.1225, 0], ["Ga", "4a", 0.0639, 0.6262, 0.0159], ["O", "4a", 0.0398, 0.5888, 0.3617], ["O", "4a", 0.1124, 0.1632, 0.4353]], "relaxed_in": "r²SCAN", "starting_structure": "a measured one from the Crystallography Open Database"}, "values": {"electron_mass_mₑ": 0.38, "electron_masses_by_direction_mₑ": {"along a": 0.36, "along c": 0.38, "along b": 0.39}, "electron_density_of_states_mass_mₑ": 0.37, "effective_density_of_conduction_states_at_300_K_per_cm3": 5.7e+18, "conduction_bottom_at": "Γ", "distance_to_the_next_conduction_band_eV": 3.38, "hole_mass_mₑ": 3.5, "hole_masses_by_direction_mₑ": {"along c": 1.8, "along b": 5.6, "along a": 8.0}, "hole_density_of_states_mass_mₑ": 4.5, "effective_density_of_valence_states_at_300_K_per_cm3": 2.4e+20, "valence_top_at": "Γ", "distance_to_the_next_valence_band_eV": 0.0}, "ground_state": {"method": "r²SCAN", "program": "dft", "energy_above_hull_meV_per_atom": 0, "magnetic_order": "none"}, "run_times": {"this_property": ["r²SCAN single point with band energies, 2 runs (16 atoms, 48 k-points): 18 s (bands at 56 k-points) and 22 s (bands at 60 k-points) on 4 vCPUs (AMD EPYC).", "r²SCAN single point with band energies, 4 runs (16 atoms, 48 k-points): from 13 s (bands at 233 k-points) to 21 s (bands at 320 k-points) on 16 vCPUs (AMD EPYC), summing to 64 s.", "BoltzTraP2, band interpolation and Boltzmann transport (16 atoms, 9 bands, 511 irreducible k-points): 21 s on 4 vCPUs (AMD EPYC).", "Together these used 21 vCPU-minutes."]}}